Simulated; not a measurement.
{"formula": "BaPb2P2", "space_group": "R-3m", "property": "refractive index and optical absorption", "method": {"name": "r²SCAN with spin–orbit coupling, by independent particles, with the shift that would give HSE06's gap without the coupling, and without excitons, local fields or phonons", "program": "dft"}, "notes": ["Optical spectrum by independent particles, in the DFT code with r²SCAN and spin–orbit coupling, on the structure that r²SCAN+rVV10 relaxed, without excitons, local fields or phonons. Each transition is smeared by 0.1 eV, which limits how well an onset is placed.", "The remaining notes are on the crystal's structure and ground state.", "Without spin–orbit coupling, the gap in r²SCAN+rVV10 of a compound of Pb, Bi or Po can be far wider than the real one, as it is in PbTe and Bi₂Te₃.", "With spin–orbit coupling a gap in r²SCAN+rVV10 is usually too narrow, so it needn't be nearer the real one than the gap without."], "caution": "Some of these results are doubtful; see the notes after them.", "values": {"refractive_index_at_589_nm": null, "onset_of_direct_absorption_at_1_per_μm_eV": null}, "structure": {"cell": {"a": 4.255, "c": 28.642}, "sites": [["Ba", "3a", 0, 0, 0], ["Pb", "6c", 0, 0, 0.2144], ["P", "6c", 0, 0, 0.405]], "relaxed_in": "r²SCAN+rVV10", "starting_structure": "a calculated one from the Alexandria database"}, "ground_state": {"method": "r²SCAN+rVV10", "program": "dft", "energy_above_hull_meV_per_atom": 0, "magnetic_order": "none"}, "notes_on_the_results": {"notes": ["Since the unshifted direct gap with the coupling is so narrow, none of the figures in these notes is given as a value.", "Every transition is moved up by 0.14 eV, which without the coupling would make the least direct gap 0.40 eV, as in HSE06. The coupling narrows r²SCAN's least direct gap by 0.20 eV, to 0.06 eV, which the shift makes 0.20 eV. It narrows r²SCAN's band gap by 0.20 eV, and the same change turns the 0.40 eV in HSE06 into 0.20 eV.", "Averaged over polarisations, absorption reaches 1 per μm (10⁴ cm⁻¹) at 0.57 eV, which is 0.38 eV above the band gap of 0.20 eV, and 10 per μm at 1.55 eV. At 589 nm (2.10 eV) it is 21 per μm. Direct absorption that is under 1 per μm, but can still matter in a thick piece, begins at the least direct gap of 0.20 eV.", "Some polarisation reaches 1 per μm at 0.54 eV, and at 0.65 eV all of them do, a spread of 0.11 eV. By axis, it is first reached at 0.54 eV across c and 0.65 eV along c.", "Up to 7 eV, the mean ε₂, smoothed by 0.1 eV, has a peak of 22 at 3.7 eV.", "With the ions held, the mean permittivity is 16.35 in the static limit, for a long-wave index of 4.04 and a birefringence of 0.286. At 589 nm the mean refractive index is 4.32 (4.56 across c and 3.80 along c), with a birefringence of 0.753. That photon's energy lies above the direct gap, so the index there is the real part of a complex one, and can change fast with the wavelength. The mean index rises by 0.3557 from 656 to 486 nm, for an Abbe number of 9.3, which doesn't count, since the crystal absorbs at or near those wavelengths.", "Sunlight (AM1.5G) offers 69.0 mA/cm² above the band gap of 0.20 eV, of which a film 500 nm thick on a mirror, with no reflection at its front, absorbs 63.2. With only the radiative loss of a perfect absorber with that gap, the film's efficiency would be 1.3%.", "Without the coupling, by the same functional and shift, absorption would reach 1 per μm at 0.84 eV, which is 0.44 eV above its band gap of 0.40 eV; the spread between polarisations would be 0.14 eV; at 589 nm the absorption would be 15 per μm and the index 4.33; the film's efficiency would be 7.8%.", "Local fields would lower the index and the absorption most for light polarised perpendicular to its layers. The shift exceeds the unshifted direct gap with the coupling, so the strength of the absorption near the edge is uncertain. With the coupling the unshifted direct gap is under 0.15 eV. In this sum one k-point at so narrow a gap stands for its whole cell of the mesh, or is missed, so the absorption near the edge and the permittivity can be out several times over."], "on_the_method": {"known_error": "Our tests don't cover a spectrum that fails its checks."}}, "run_times": {"this_property": ["r²SCAN single point, 2 runs (5 atoms): 6 s (81 k-points) and 7 s (338 k-points) on 4 vCPUs (Intel Xeon).", "r²SCAN single point with band energies, 3 runs (5 atoms, 200 k-points): from 6 s (bands at 3 k-points) to 12 s (bands at 88 k-points) on 4 vCPUs (Intel Xeon), summing to 24 s.", "HSE06 single point with band energies, 2 runs (5 atoms, 100 k-points): 13 s (bands at 2 k-points) and 46 s (bands at 3 k-points) on 16 vCPUs (Intel Xeon).", "r²SCAN+SOC single point with band energies (5 atoms, 100 k-points, with a search for the band edges over many further k-points): 9 s on 16 vCPUs (Intel Xeon).", "r²SCAN+SOC ground state and band symmetries (5 atoms, 6×6×6 k-mesh): 26 s on 16 vCPUs (Intel Xeon).", "r²SCAN+SOC single point with independent-particle optics (5 atoms, 256 k-points, 16,384-point k-mesh for the optics, 112 bands): 6.5 min on 16 vCPUs (Intel Xeon).", "r²SCAN single point with independent-particle optics (5 atoms, 256 k-points, 16,384-point k-mesh for the optics, 56 bands): 42 s on 16 vCPUs (Intel Xeon).", "r²SCAN single point with independent-particle optics (5 atoms, 256 k-points, 56 bands, k·p interpolation between the k-points): 17 s on 4 vCPUs (Intel Xeon).", "Together these used 2.4 vCPU-hours."]}}